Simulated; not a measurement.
{"film": "amorphous Al–Sn–Zn oxide (Al:Sn:Zn = 1:2:4)", "defect": "an oxygen vacancy", "series": "Oxygen vacancies in amorphous Al–Sn–Zn oxide (Al:Sn:Zn = 1:2:4), from site to site", "method": "Plane-wave PAW DFT in our DFT code, at the one k-point (¼, ¼, ¼) and at the film's own fixed lattice. r²SCAN found the structures, with the middle of a smooth cutoff at 330 eV in the searches and then at 540 eV. HSE06, DD-PBE0 and HISS are single points at those structures, at 510 eV. DD-PBE0 has 1/ε∞ = 0.287 of exact exchange, by the film's calculated ε∞, and HISS is a double range-separated hybrid. An even number of electrons was relaxed without spin, and then tested for a lower magnetic state in r²SCAN, but in the hybrids only at saddles with a narrow gap. \"HSE06, relaxed\" is no single point, but has each structure converged again in HSE06. At each charge DFT relaxed starting structures about the site, and for a full shell that stayed there a learned potential proposed more. The lowest form at the site was taken, which needn't be the lowest in the cell. Where hops were searched, it then settled, step by step, into any lower minimum that it reaches with its electrons kept, either over less than 0.2 eV or, if that minimum is no hop away, by a way no higher than its lowest hop. Values are for the settled form unless they say otherwise. A vacancy lies at that O site of the perfect film which is left over when all O are matched to those by the least movement, so it can move while trapped electrons stay on some of the same metals. An ionised one often settles at another site, and its main level then includes that move. Annealing, which wasn't done, would let an ionised one find lower sites and the glass close up further about it, and so raise its levels. Where no other start held two electrons, some moved metals or an O by 1 to 3 Å to make room for them, and how fast such a form arises is unknown. A formation energy has the Fermi level at the conduction edge, counts O from ½O₂ and H from ½H₂ at rest, and has Kumagai and Oba's correction for a charge's images. A level (q/q′) is the Fermi level at which those charges tie. Levels are counted from the same method's conduction edge in the perfect cell, with its atoms at rest, so a negative one is in the gap and a positive one in the band. That edge is at Γ, from a 2×2×2 mesh. Electrons that spread over more than a quarter of the atoms are the band's, and give no value. Atoms' shares and charges, lengths and harmonic wavenumbers are r²SCAN's. A free energy adds the ideal gas and three modes for each atom that comes or goes, and no other change in the film's vibrations or edges. To see whether the glass itself had relaxed, each full shell's form was undone, with any missing O put back in the best of up to 25 holes. A form one hop away wasn't, and may include such a gain. It's the end of one of the lowest few hops, and others may end lower. A metal counts as bonded to O and to H within 2.35 and 2.2 Å for Al, 2.6 and 2.35 Å for Sn and 2.5 and 2.25 Å for Zn. A bond to O is broken or made if it passes that by 0.15 Å on both sides. Coordinates are in Å from the O, the vacant site, the H or the middle of two H.", "film's_making": "The film is modelled by 6 cubic and periodic cells of 165 atoms, with no surface and no hydrogen of their own. They're fully oxidised (Al at +3, Sn at +4, Zn at +2), so no cation dopes them, and they have no carriers. A learned potential cooled each from a melt, at 30 K/ps from 1,900 to 700 K, at no pressure. Its cations began mixed at random, and cells so small can't show whether they would separate. r²SCAN relaxed the cells to zero pressure, though a cube keeps a shear stress, mostly of 1 to 2 GPa, and aged them: it put a vacancy (neutral, and +2) or a proton at each O, or a hydride beside each metal atom, relaxed, undid that and relaxed again, and kept forms that were over 0.04 eV lower with no O–O or metal–metal bond. A wider search can still find lower ones. A sputtered or ALD film isn't made so, and its structure may differ.", "known_errors": "A random sample of defects was repeated, across some tens of amorphous oxides of In or Sn with various other cations. At the same structures, 34 r²SCAN levels differed in VASP by 0.03 eV, and 70 formation energies by 0.05 (root mean squares; 2 and 4% of the gap). From each method's conduction edge, 136 levels lay on average 0.53 eV higher in r²SCAN than in the RPA with G₀W₀'s edge, and 0.38 higher in HSE06 (20 and 14% of G₀W₀'s gap). DD-PBE0's and HISS's differed from the RPA's by 2 and 4% of it (root mean squares), though their gaps are 19 and 23% wider. None of those was a one-electron level, or that of a hydroxyl's own search. The following tests are of the same methods in amorphous In–Ga–Zn oxides, and not in this film. At 34 sites r²SCAN's search was repeated with twice the effort and another seed. Of their 60 forms, 49 kept their energy within 0.05 eV. Seven came out lower, by up to 0.4 eV (about 30% of r²SCAN's gap), and four higher, by up to 0.75. Forms in five compositions were relaxed again in cells eight times as large, in r²SCAN at the lower cutoff and with no new search. Some bare vacancies then gave their electrons to the band, and fell by 0.4 to 1.5 eV (30% of r²SCAN's gap or more), so the small cell can hold forms that a film wouldn't. They were all three neutral ones whose filled level lay within 0.3 eV of the conduction edge, three of 13 from there to 0.7, and seven of nine at +1 within 0.6, but none of 13 deeper forms. With electrons kept at the defect, 39 levels moved by 0.05 eV (root mean square; 4% of that gap), and 81 formation energies by 0.06, but 20 others, in which more than five atoms move over 0.5 Å, by 0.18 (15%). Where the ionised vacancy barely stays at its site, how far it settles depends on the search. ", "lab_check": "Nothing that this method gives for defects in this film has been checked against measurements. Against six measured amorphous oxides with Sn or Mg, HSE06's gaps were on average 31% too narrow, and HISS's and DD-PBE0's 12 and 15% off (root mean squares). What follows is of the same method in oxides of In, Ga and Zn alone. We found no measured thermodynamic level or formation energy of this defect in an amorphous film, so those and their trends with composition are unchecked. In crystalline ZnO, each method makes the vacancy deep, with no stable +1 charge, as is observed. Its filled level's depth there was 32% (1.0 eV) less than its absorption peak's energy in HSE06, which misses our bar of 0.8 eV, and 9 to 11% less in DD-PBE0 and HISS. With no bar set, 53 neutral vacancies' filled levels in amorphous InGaZnO₄ were compared with the mean optical depths of states in two sorts of transistor, which were put down to vacancies only by comparison with DFT. On average HSE06's were 17 and 31% too shallow, DD-PBE0's 36 and 13% too deep, and HISS's within 15%. HSE06's gap of amorphous InGaZnO₄ is 21% under measured ones, and DD-PBE0's and HISS's are 8 to 9% over.", "cell": {"atoms": "Al10 Sn20 Zn40 O95", "side_Å": 12.59, "film's_density_g/cm³": 5.56}, "site": "cell 4, site 122 (SnZn3), an O that was chosen at random, apart from its cell's others, but its defect then led to a lower form of the cell, in which it needn't be a typical one", "that_O_in_the_perfect_film": {"its_metals_(and_how_many_O_each_has)": "Zn at 1.94 Å (5 O), Zn at 1.94 Å (4 O), Sn at 2.05 Å (6 O), Zn at 2.28 Å (6 O)", "Bader_charge_e": -1.29, "electron's_potential_energy_over_the_mean_at_O_eV": 0.46, "atoms_within_3.5_Å_xyz": "O 0.00 0.00 0.00; Zn -0.18 1.56 1.14; Zn 1.49 0.92 -0.85; Sn -1.85 -0.86 -0.20; Zn 0.72 -1.18 1.81; O -1.13 -2.12 1.25; O -0.52 0.25 2.71; O 1.89 1.90 0.80; O 0.34 -0.79 -2.70; O -2.17 0.29 -1.87; O -2.68 0.36 1.20; Zn -0.60 0.97 -2.91; O 2.32 -1.99 0.84; O -0.31 3.29 -0.15; O -1.57 -2.57 -1.47; O 2.92 -0.03 -1.68"}, "cell's_gap_eV": {"r²SCAN": 1.46, "HSE06": 2.6, "DD-PBE0": 3.67, "HISS": 3.52, "HSE06, relaxed": 2.65}, "calculated_static_permittivity_in_the_correction": 12.4, "charges": [{"charge": "+2", "starting_structures": "30, of which 2 went to another place or bonding", "film's_change": {"furthest_move": "Zn by 1.15 Å", "move_over_0.5_Å": "2 Zn", "bonds_broken": "1 Zn–O", "bonds_made": "2 Zn–O"}, "atoms_within_3.5_Å_xyz": "Zn -0.13 1.62 1.13; Sn -2.13 -1.00 -0.20; O -1.06 -2.03 1.15; O -0.44 0.30 2.54; Zn 0.86 -1.31 2.09; O 0.34 -0.85 -2.46; O 1.82 1.82 0.74; Zn 2.00 1.45 -1.10; O -2.08 0.28 -1.74; O -2.65 0.39 1.14; Zn -0.57 0.91 -2.91; O 2.28 -1.99 0.87; O -0.34 3.22 -0.17; O 2.97 -0.06 -1.64; O -1.70 -2.63 -1.48", "formation_energy_eV": {"r²SCAN": 3.31, "HSE06": 3.55, "DD-PBE0": 4.51, "HISS": 4.62, "HSE06, relaxed": 3.61}, "of_which_the_images'_correction_in_r²SCAN_eV": 0.46, "a_lower_form_one_hop_away": {"hop": "the vacancy moves", "barrier_in_r²SCAN_eV": 0.38, "formation_energy_eV": {"r²SCAN": 3.17, "HSE06": 3.34, "DD-PBE0": 4.27, "HISS": 4.26, "HSE06, relaxed": 3.4}}}, {"charge": "+1", "starting_structures": "5, of which 5 gave electrons to the conduction band", "no_form": "r²SCAN found none here, and the hybrids weren't tried."}, {"charge": "0", "starting_structures": "40, of which 6 gave electrons to the conduction band", "trapped_electrons": {"of_the_highest_filled_level": "Zn with 4 O has 15% (and gains 0.41 e), Sn with 5 O has 12% (and gains 0.51 e), Zn with 4 O has 10% (and gains 0.25 e)", "closest_of_those_metals": "Zn–Zn at 2.43 Å, against 2.67 in the perfect film"}, "film's_change": {"furthest_move": "Zn by 0.96 Å", "move_over_0.5_Å": "1 Zn", "bonds_broken": "1 Zn–O"}, "atoms_within_3.5_Å_xyz": "Zn 1.12 0.10 -0.49; Zn -0.28 1.44 0.97; Sn -1.77 -0.77 -0.19; O 1.77 1.63 0.80; Zn 0.76 -1.29 2.13; O -1.05 -2.07 1.26; O 0.35 -0.80 -2.54; O -0.51 0.27 2.65; O 2.12 -1.77 0.66; O -2.15 0.32 -1.92; O -2.71 0.37 1.23; Zn -0.59 0.99 -2.97; O 2.77 0.03 -1.62; O -0.28 3.26 -0.17; O -1.56 -2.55 -1.45", "trapped_electrons'_Kohn–Sham_level_eV": {"r²SCAN": -0.6, "HSE06": -1.19, "DD-PBE0": -2.11, "HISS": -1.69, "HSE06, relaxed": -1.31}, "formation_energy_eV": {"r²SCAN": 3.65, "HSE06": 3.5, "DD-PBE0": 3.62, "HISS": 4.06, "HSE06, relaxed": 3.48}}], "level_(+2/0)_from_the_conduction_edge_eV": {"r²SCAN": 0.17, "HSE06": -0.02, "DD-PBE0": -0.45, "HISS": -0.28, "HSE06, relaxed": -0.06}, "that_level_with_the_lower_forms_one_hop_away_eV": {"r²SCAN": 0.24, "HSE06": 0.08, "DD-PBE0": -0.32, "HISS": -0.1, "HSE06, relaxed": 0.04}, "stable_charge_at_the_conduction_edge,_before_any_hop": {"r²SCAN": "+2", "HSE06": "0", "DD-PBE0": "0", "HISS": "0", "HSE06, relaxed": "0"}, "those_methods_agree_on_it": false, "notes": ["Adding this defect and undoing it lowered the cell by 0.15 eV in r²SCAN, so the search began again from the lower cell, in which the chosen O may have moved, and all values are counted from that.", "At charge 0, r²SCAN's search found a way under 0.2 eV high on which it gives electrons to the conduction band.", "In HSE06 and relaxed HSE06, the other charge is the stable one after that hop."], "note_on_the_runs": "A run of rough relaxations has up to four, with the time of all and the steps of the longest.", "run_times": ["rough r²SCAN relaxations of a search, in our DFT code, 101 runs (164 to 165 atoms): 82 to 2,609 s each on 4 vCPUs (AMD EPYC, Intel Xeon).", "relaxations with a learned potential, and not DFT, 6 runs (164 atoms): 4 to 7 s each on one shared H100.", "r²SCAN relaxation and single point, in our DFT code, 5 runs (164 to 165 atoms): 152 to 385 s each on 8 vCPUs (AMD EPYC, Intel Xeon).", "single points in HSE06, DD-PBE0, HISS, with the search for lower states, in our DFT code, 3 runs (164 to 165 atoms): 39 to 112 s each on one H100.", "HSE06 relaxation and single point, in our DFT code, 3 runs (164 to 165 atoms): 21 to 25 s each on one H100.", "the molecule O₂ in each method, in our DFT code (2 atoms): 88 s on one H200.", "r²SCAN force constants by finite differences, in our DFT code (165 atoms): 165 s on 8 vCPUs (AMD EPYC).", "single points in r²SCAN, HSE06, DD-PBE0, HISS, with the search for lower states, in our DFT code (165 atoms): 115 s on one H100.", "single points in HSE06, with the search for lower states, in our DFT code (165 atoms): 37 s on one H100."]}